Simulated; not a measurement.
{"conductor": "Ti (hcp)", "boundary": "(11-27)[1-100] symmetric tilt boundary", "disorientation_deg": 49, "series": ["The resistance of grain boundaries in Ti (hcp): symmetric tilt about [1-100]", "The resistance of the (11-27)[1-100] symmetric tilt boundary in hcp conductors"], "method": "Landauer transmission at zero bias between two semi-infinite perfect crystals, from plane-wave PAW DFT in our DFT code, in r²SCAN, PBEsol and LDA, all on one structure. The junction's potential comes from a slab of 183 atoms, with about 15 Å or more of each crystal, k-points that span 38 Å or more, a Gaussian smearing of 0.1 eV and no search for lower electronic states. Each crystal's potential comes from a bulk run of its own. The plane waves fade out smoothly around 360 eV in r²SCAN, 330 eV in PBEsol and 360 eV in LDA. The conductance per area, G, is averaged over the electrons' energies at 300 K, with the atoms at rest, and is summed over 608 inequivalent k-points in r²SCAN, which the program refined. With G₁ and G₂ the perfect crystals' ballistic conductances, the specific resistance is 1/G − (1/G₁ + 1/G₂)/2, a formula that takes the arriving electrons' directions to be randomised. G is both spins' sum, as if they mixed freely in the crystals. 1 fΩ m² is 10⁻¹⁵ Ω m². In r²SCAN, PBEsol and LDA we left out the program's second self-consistent run, at 300 K and on refined k-points.", "structure_found_by": "The clean boundary is flat, ordered and at 0 K. 613 trials on interatomic potentials, ranked by the learned potential PET-MAD, proposed its forms. r²SCAN relaxed the best in a periodic bicrystal, whose boundaries are about 13 Å apart, and this is the lowest that ended soundly, or the simplest that ties with it. It was then set between two perfect crystals at r²SCAN's lattice, which were held at the offset of that bicrystal's grains, and r²SCAN relaxed the 25 Å between them again, in a slab with about 7 Å or more of each.", "tests": "On 15 ordered grain boundaries in 11 conductors, 25 Å of each crystal in the slab changed the resistance by at most 0.5%. Relaxing a region about 10 Å thicker around each of those boundaries changed its resistance by at most 2%. As a second code, SIESTA with TBtrans repeated 200 of our smaller ordered boundaries in PBEsol, on the same structures and by the same formula. Of those, 95 had a guest, and 183 were drawn at random. It gave no result on 2 more. Our DFT code's whole resistance differed from SIESTA's by a median 1.3%, and by at most 20%.", "lab_check": "This method missed its lab check. As a share of what measured polycrystals show for each boundary crossed, which is itself uncertain by up to twofold, the median resistance of clean coincidence boundaries was about 90% in Al, 20% in Cu and 20% in Ni. Against less certain measurements it was about 50% in Au and 80% in Mo. Aluminium's coherent twin resisted 9 times as much as in its one measurement, in each of two programs. Earlier studies by this method missed too, as real boundaries in bulk metals resisted more than the calculated ones.", "doubts": ["Some of these results are doubtful; see the notes after them."], "results": {"r²SCAN": {"conductance_per_fOhm_m2": 0.1831, "perfect_crystal's_ballistic_conductance_per_fOhm_m2": 0.64, "percent_of_channels_reflected": 71.4, "specific_resistance_by_spin_fOhm_m2": {"up": 7.7, "down": 7.9}, "largest_moment_inside_each_crystal_muB": [0.28, 0.28], "program's_estimate_of_the_k_sum's_error_in_the_conductance_percent": 0.9}, "PBEsol": {"specific_resistance_fOhm_m2": 3.29, "conductance_per_fOhm_m2": 0.212, "perfect_crystal's_ballistic_conductance_per_fOhm_m2": 0.703, "percent_of_channels_reflected": 69.8, "specific_resistance_by_spin_fOhm_m2": {"up": 6.61, "down": 6.6}, "program's_estimate_of_the_k_sum's_error_in_the_conductance_percent": 0.9}, "LDA": {"specific_resistance_fOhm_m2": 3.26, "conductance_per_fOhm_m2": 0.2139, "perfect_crystal's_ballistic_conductance_per_fOhm_m2": 0.708, "percent_of_channels_reflected": 69.8, "specific_resistance_by_spin_fOhm_m2": {"up": 6.55, "down": 6.55}, "program's_estimate_of_the_k_sum's_error_in_the_conductance_percent": 0.9}}, "range_across_methods_as_percent_of_their_mean": 18.2, "resistivity_that_one_such_boundary_across_a_line_every_10_nm_would_add_uOhm_cm": {"r²SCAN": 39.0, "PBEsol": 32.9, "LDA": 32.6}, "copper_calculated_likewise": {"boundary": "Σ5 (210)[001] symmetric tilt boundary", "specific_resistance_fOhm_m2": {"r²SCAN": 0.142, "PBEsol": 0.14, "LAK": 0.146}, "this_boundary's_over_that": {"r²SCAN": 27, "PBEsol": 23}}, "the_boundary": {"about": "In r²SCAN, for the clean boundary in the periodic bicrystal. A bond joins atoms within 3.52 Å. An atom is disturbed if its neighbours lie, as a root mean square, over a tenth of the shortest bond from their places in either grain. The grains are distorted even in their middles, so the bicrystal's two boundaries interact. ", "lattice_constants_A": [2.936, 2.936, 4.638], "energy_J_m2": 0.78, "excess_volume_A3_per_A2": 0.0, "repeat's_area_A2": 57.3, "the_boundary's_plane_is": "a mirror", "disturbed_atoms_per_nm2": 47.1, "net_bonds_missing_per_nm2": -3.5, "shortest_distances_A": {"bicrystal": {"Ti–Ti": 2.49}, "bulk": {"Ti–Ti": 2.87}}}, "its_electrons": {"method": "r²SCAN", "percent_reflected_at_0.15_eV_below_the_Fermi_level_at_it_and_0.15_eV_above": [68, 71, 73], "least_and_most_moment_muB": {"Ti": [-0.49, 0.74]}}, "structure": {"repeat_in_the_plane_A": [[5.0848, 0.0, 0.0], [2.5424, 11.2734, 0.0]], "lower_crystal": {"fills_the_heights_below_A": 0.451, "vectors_A": [[5.0848, 0.0, 0.0], [2.5424, 11.2734, 0.0], [2.5424, 1.3379, 0.6039]], "atoms_A": [["Ti", 1.695, 9.075, 4.226], ["Ti", 3.39, 8.121, 6.34]]}, "atoms_between_A": [["Ti", 1.702, 1.042, 0.599], ["Ti", 3.375, 7.347, 0.912], ["Ti", 4.227, 2.37, 1.213], ["Ti", 5.941, 8.676, 1.489], ["Ti", 1.696, 3.73, 1.812], ["Ti", 3.392, 10.045, 2.114], ["Ti", 4.241, 5.046, 2.402], ["Ti", 3.368, 0.07, 2.72], ["Ti", 1.676, 6.388, 3.046], ["Ti", 0.861, 1.427, 3.3], ["Ti", 4.262, 7.75, 3.599], ["Ti", 3.375, 2.775, 3.921], ["Ti", 6.771, 9.035, 4.194], ["Ti", 5.926, 4.079, 4.524], ["Ti", 4.202, 10.421, 4.873], ["Ti", 3.415, 5.462, 5.112], ["Ti", 4.274, 0.488, 5.41], ["Ti", 5.885, 6.797, 5.789], ["Ti", 1.67, 1.775, 6.026], ["Ti", 3.38, 8.072, 6.272], ["Ti", 4.18, 3.176, 6.627], ["Ti", 5.994, 9.498, 6.894], ["Ti", 1.728, 4.532, 7.211], ["Ti", 3.331, 10.82, 7.642], ["Ti", 4.172, 5.75, 7.879], ["Ti", 3.387, 0.818, 8.078], ["Ti", 1.676, 7.31, 8.498], ["Ti", 0.83, 2.333, 8.697], ["Ti", 4.304, 8.534, 8.899], ["Ti", 3.338, 3.404, 9.376], ["Ti", 6.61, 9.821, 9.745], ["Ti", 6.111, 5.041, 9.938], ["Ti", 1.793, 0.136, 10.295], ["Ti", 3.38, 6.529, 10.442], ["Ti", 4.33, 1.072, 10.684], ["Ti", 5.975, 7.637, 11.435], ["Ti", 1.352, 2.695, 11.452], ["Ti", 3.443, 9.144, 11.571], ["Ti", 4.193, 4.306, 11.732], ["Ti", 5.896, 10.246, 12.981], ["Ti", 1.623, 5.149, 12.981], ["Ti", 0.789, 0.317, 12.981], ["Ti", 3.739, 6.82, 12.981], ["Ti", 3.464, 1.914, 12.981], ["Ti", 4.193, 4.306, 14.231], ["Ti", 3.443, 9.144, 14.392], ["Ti", 1.352, 2.695, 14.51], ["Ti", 5.975, 7.637, 14.528], ["Ti", 4.33, 1.072, 15.279], ["Ti", 3.38, 6.529, 15.521], ["Ti", 1.793, 0.136, 15.668], ["Ti", 6.111, 5.041, 16.025], ["Ti", 6.61, 9.821, 16.218], ["Ti", 3.338, 3.404, 16.587], ["Ti", 4.304, 8.534, 17.064], ["Ti", 0.83, 2.333, 17.265], ["Ti", 1.676, 7.31, 17.465], ["Ti", 3.387, 0.818, 17.885], ["Ti", 4.172, 5.75, 18.084], ["Ti", 3.331, 10.82, 18.32], ["Ti", 1.728, 4.532, 18.751], ["Ti", 5.994, 9.498, 19.068], ["Ti", 4.18, 3.176, 19.336], ["Ti", 3.38, 8.072, 19.691], ["Ti", 1.67, 1.775, 19.936], ["Ti", 5.885, 6.797, 20.173], ["Ti", 4.274, 0.488, 20.552], ["Ti", 3.415, 5.462, 20.851], ["Ti", 4.202, 10.421, 21.089], ["Ti", 5.926, 4.079, 21.439], ["Ti", 6.771, 9.035, 21.768], ["Ti", 3.375, 2.775, 22.042], ["Ti", 4.262, 7.75, 22.363], ["Ti", 0.861, 1.427, 22.662], ["Ti", 1.676, 6.388, 22.916], ["Ti", 3.368, 0.07, 23.243], ["Ti", 4.241, 5.046, 23.561], ["Ti", 3.392, 10.045, 23.849], ["Ti", 1.696, 3.73, 24.151], ["Ti", 5.941, 8.676, 24.473], ["Ti", 4.227, 2.37, 24.749], ["Ti", 3.375, 7.347, 25.051], ["Ti", 1.702, 1.042, 25.363]], "upper_crystal": {"fills_the_heights_above_A": 25.511, "vectors_A": [[-5.0848, 0.0, 0.0], [-2.5424, -11.2734, 0.0], [-2.5424, -1.3379, 0.6039]], "atoms_A": [["Ti", 5.932, 2.199, 17.207], ["Ti", 4.237, 3.153, 19.321]]}}, "notes_on_the_results": {"doubts": ["A lower candidate was set aside, since its grains had distorted to their middles or its relaxation hadn't ended.", "The bicrystal in which it was searched was distorted even in its grains' middles, so thicker grains may have another form.", "In r²SCAN: a crystal's potential in the slab strays from its bulk's by over 0.15 eV somewhere, so the slab may be too short.", "In r²SCAN: the program warned of bulk lead scf.", "In PBEsol and LDA: the program warned of lost moment."]}, "run_times": ["r²SCAN relaxation between two leads, in our DFT code (129 atoms): 3,822 s on 32 vCPUs (Intel Xeon).", "r²SCAN transmission in our DFT code (183 atoms): 551 s on one H100.", "PBEsol transmission in our DFT code (183 atoms): 605 s on one H100.", "LDA transmission in our DFT code (183 atoms): 726 s on one H100."]}